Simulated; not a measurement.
{"formula": "Sr3Ce2PuN6", "space_group": "C2/m", "property": "refractive index and optical absorption", "method": {"name": "r²SCAN by independent particles, moved to HSE06's gap, without excitons, local fields, phonons or spin–orbit coupling", "program": "dft", "known_error": "We have no test on magnets, and in our tests on 54 other crystals with direct gaps over 1.2 eV, it missed the refractive index measured below the gap by 3% on average."}, "notes": ["In a magnet one shift for all transitions is crude, and those within an ion's own shell, which colour many such crystals, are missing. With Pu, spin–orbit coupling could lower the edge by anything from almost nothing to about 1.2 eV, and no value from this spectrum is corrected for that. If p, d or f levels of Pu form a band edge, spin–orbit coupling mixes them, which can brighten a weak or forbidden transition, though not one that parity forbids, and can shrink the spread between polarisations. r²SCAN misplaces the f levels of Ce and Pu, so the transitions from or to them are unreliable.", "Spin–orbit coupling, which is left out, splits a partly filled f shell, and may change the gap and this spectrum markedly.", "The onsets share the error of HSE06's gap. We have no test on such magnets, and in our tests on four magnetic dioxides of actinides HSE06 missed the measured gap by 0.3 eV on average.", "Coordinates of k are in the reciprocal axes of the conventional cell.", "The remaining notes are on the crystal's structure and ground state.", "A partly filled 5f shell has several states in r²SCAN, and a calculation can end in one that is up to 0.1 eV per atom above the lowest, with another gap and another ranking of the magnetic orders.", "r²SCAN puts the filled 5f levels of plutonium too high and the empty ones too low, so the real gap may be much wider than r²SCAN's.", "r²SCAN can choose the wrong magnetic order, or give one to a crystal that really has none."], "caution": "The crystal's structure or ground state is in some doubt; see the notes after the results.", "structure": {"cell": {"a": 6.26, "b": 10.864, "c": 6.328, "beta": 109.08}, "sites": [["Sr", "2a", 0, 0, 0], ["Sr", "4g", 0, 0.3333, 0], ["Ce", "4h", 0, 0.1679, 0.5], ["Pu", "2d", 0, 0.5, 0.5], ["N", "4i", 0.2446, 0, 0.7035], ["N", "8j", 0.2346, 0.3348, 0.7075]], "relaxed_in": "r²SCAN", "starting_structure": "a calculated one from the Alexandria database"}, "values": {"refractive_index_at_long_wavelengths": 2.83, "electronic_permittivity": 8.03, "refractive_index_at_589_nm": 3.24, "refractive_index_at_589_nm_by_polarisation": {"nearly perpendicular to the ab plane": 2.81, "along b": 3.29, "at 7° from a": 3.59}, "birefringence_at_long_wavelengths": 0.384, "birefringence_at_589_nm": 0.784, "abbe_number": null, "onset_of_direct_absorption_at_1_per_μm_eV": 1.47, "onset_above_band_gap_eV": 0.03, "onset_of_direct_absorption_at_10_per_μm_eV": 1.87, "direct_absorption_at_589_nm_per_μm": 14, "efficiency_of_an_ideal_solar_cell_0.5_μm_thick_by_direct_absorption_percent": 31.0}, "ground_state": {"method": "r²SCAN", "program": "dft", "energy_above_hull_meV_per_atom": 7, "magnetic_order": "ferromagnetic", "kind_of_order_is_decided_in_this_method": false}, "notes_on_the_results": {"notes": ["Every transition is moved up by 0.70 eV, which makes the least direct gap 1.45 eV, as in HSE06. That is also its band gap.", "The transition across r²SCAN's least direct gap, at a point near k = (0.06, 1, −0.05), is weak: its Kane energy 2|p|²/m is 0.33 eV, as a mean over polarisations. No transition at that point up to 3.0 eV higher has a mean Kane energy of 1 eV.", "Some polarisation reaches 1 per μm at 1.45 eV, and at 1.70 eV all of them do, a spread of 0.25 eV. The first polarisation lies along b and the last at 33° from c, 90° apart.", "Up to 8 eV, the mean ε₂, smoothed by 0.1 eV, has peaks of 6.4 at 3.0 eV and 6.9 at 4.1 eV.", "Light of 589 nm lies above the direct gap, so the index there is the real part of a complex one, which we haven't tested and which can change fast with the wavelength. The mean index doesn't rise from 656 nm to 486, where it is 3.24 and 3.08, so it has no Abbe number.", "Sunlight (AM1.5G) offers 30.9 mA/cm² above the band gap of 1.45 eV, of which a film 500 nm thick on a mirror, with no reflection at its front, absorbs 29.3. With only the radiative loss of a perfect absorber with that gap, a film's efficiency would be 31.0%.", "The remaining notes are on the crystal's structure and ground state.", "The ground state's moments on plutonium are the spins alone, without the orbital moments that spin–orbit coupling brings. The real moments on plutonium, and their order, may be quite different, or they may vanish.", "The magnetic order is undecided, since the lowest states are too close to rank with confidence.", "The gap depends on the order: in r²SCAN and on the same k-points, another state, with opposed spins and no net moment, has a gap that is 0.10 eV wider."]}, "run_times": {"this_property": ["HSE06 single point with band energies, 2 runs (12 atoms, 36 k-points, bands at 7 k-points, spin-polarised): 6.0 to 7.9 min each on 16 vCPUs (Intel Xeon).", "PBEsol+U single point, 2 runs (12 atoms, 18 k-points, spin-polarised): 16 to 26 s each on 4 vCPUs (Intel Xeon).", "PBEsol+U search for the lowest filling of the orbitals (12 atoms, 18 k-points, spin-polarised, light settings): 53 s on 4 vCPUs (Intel Xeon).", "r²SCAN single point with independent-particle optics, 2 runs (12 atoms, 192 k-points, spin-polarised): 71 s (1 k-point for the optics, 68 empty bands) and 8.4 min (93 empty bands, k·p interpolation between the k-points) on 16 vCPUs (Intel Xeon).", "Together these used 6.4 vCPU-hours."]}}